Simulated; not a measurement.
{"formula": "RaSrP6", "space_group": "Cm", "property": "electric field gradients and quadrupole couplings", "method": {"name": "r²SCAN", "program": "dft", "known_error": "In our tests on 74 crystals, 83 quadrupole couplings of various elements lay typically 10% from the measured ones, and within 25% four times in five, though small ones can be far off."}, "notes": ["The gradients are for atoms at rest. Vzz is the tensor's principal value of largest size. A coupling is the size of eQVzz/h, for the isotope's tabulated quadrupole moment Q (Stone, IAEA, INDC(NDS)-0833, 2021). A site's number counts its element's sites in the structure's order.", "We haven't compared a gradient at Ra with measurement, so the known error doesn't cover it.", "The values leave out spin–orbit coupling.", "The remaining notes are on the crystal's structure and ground state.", "Nearly all the compounds of Ra from which the hull is built are copies of like elements' compounds, so a missing competing phase is likelier than usual."], "caution": "Some of these results are doubtful; see the notes after them.", "values": {"sites": {"Ra": {"Vzz_1e21_V_per_m2": -13.2, "asymmetry": 0.22}, "Sr": {"Vzz_1e21_V_per_m2": -3.63, "asymmetry": 0.72, "Vzz_axis": "at 45° to its shortest bond (to P)", "isotope": "87Sr", "quadrupole_coupling_size_MHz": 26.8, "highest_NQR_line_MHz": 4.27}, "P1": {"Vzz_1e21_V_per_m2": -9.53, "asymmetry": 0.08}, "P2": {"Vzz_1e21_V_per_m2": -8.95, "asymmetry": 0.0}, "P3": {"Vzz_1e21_V_per_m2": -11.2, "asymmetry": 0.8}, "P4": {"Vzz_1e21_V_per_m2": -12.1, "asymmetry": 0.73}}}, "structure": {"cell": {"a": 9.65, "b": 7.433, "c": 5.941, "beta": 113.46}, "sites": [["Ra", "2a", 0, 0, 0], ["Sr", "2a", 0.323, 0, 0.6995], ["P", "2a", 0.6407, 0, 0.5357], ["P", "2a", 0.6811, 0, 0.1824], ["P", "4b", 0.0216, 0.2504, 0.5338], ["P", "4b", 0.304, 0.246, 0.1998]], "relaxed_in": "r²SCAN", "starting_structure": "a guess, made by putting other elements into another crystal's structure, with its cell estimated from like compounds, by learned potentials and a fit to DFT's volumes"}, "ground_state": {"method": "r²SCAN", "program": "dft", "energy_above_hull_meV_per_atom": 54, "magnetic_order": "none"}, "notes_on_the_results": {"notes": ["Where the asymmetry is near 1, Vzz's sign and axis say little.", "The remaining notes are on the crystal's structure and ground state.", "In r²SCAN, a gap as narrow as this crystal's is often half the real one, or less."]}, "run_times": {"this_property": ["r²SCAN single point with electric field gradients (8 atoms, 192 k-points): 30 s on 4 vCPUs (Intel Xeon)."]}}